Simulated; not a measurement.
{"formula": "NbNiGe2", "space_group": "P4/nmm", "property": "relaxed structure and formation energy", "method": {"name": "r²SCAN", "program": "dft", "known_error": "On magnetic metals in our tests, it missed measured formation enthalpies by 0.08 eV per atom and volumes by 2% on average. Its competing phases and elements may have used one too. Put on one zero, their energies agreed within 0.13 meV per atom in nine of ten, but about one magnetic run in fifty ended in another state."}, "notes": ["A learned potential took the relaxation's first steps, and DFT finished it. No distortion of lower symmetry was looked for, except any that an order of spins or orbitals brings, so the crystal may be unstable against one.", "The hull is built from a list of measured and predicted phases of these elements, in the same method. Most of those were relaxed by a learned potential and then loosely by DFT, which in a few left the potential's cell as it was.", "In our tests the cohesive energies of 22 transition metals missed by 0.4 eV per atom on average, and a compound carries its elements' errors in proportion.", "The states at the Fermi level are averaged over about 0.1 eV.", "A label such as Ge1 counts that element's sites, in the structure's order.", "The formation energy is relative to bcc Nb, ferromagnetic fcc Ni and diamond Ge.", "Our list of phases has no other structure of this formula, so none was compared.", "r²SCAN can give a metal moments that are too large, or that the real one lacks, and can choose the wrong order."], "caution": "Some of these results are doubtful; see the notes after them.", "structure": {"origin_choice": 2, "cell": {"a": 3.66, "c": 8.854}, "sites": [["Nb", "2c", 0.25, 0.25, 0.2686], ["Ni", "2a", 0.75, 0.25, 0], ["Ge", "2b", 0.75, 0.25, 0.5], ["Ge", "2c", 0.25, 0.25, 0.8304]], "relaxed_in": "r²SCAN", "before_relaxation": {"source": "a calculated one from the Open Quantum Materials Database", "space_group": "P4/nmm", "origin_choice": 2, "cell": {"a": 3.698, "c": 8.882}, "sites": [["Nb", "2c", 0.25, 0.25, 0.2683], ["Ni", "2a", 0.75, 0.25, 0], ["Ge", "2b", 0.75, 0.25, 0.5], ["Ge", "2c", 0.25, 0.25, 0.8282]]}}, "values": {"formation_energy_eV_per_atom": -0.374, "energy_above_hull_meV_per_atom": 23, "cohesive_energy_eV_per_atom": 5.08, "band_gap_eV": 0.0, "states_at_fermi_level_per_eV_per_atom": 0.38, "unenhanced_sommerfeld_coefficient_mJ_per_K2_per_mol_of_atoms": 0.89, "density_g_per_cm3": 8.31, "volume_Å3_per_atom": 14.83, "magnetic_order": "antiferromagnetic", "kind_of_order_is_decided_in_this_method": false, "net_moment_μB_per_formula_unit": 0.0, "dimensions_of_bonding": 3, "is_polar": false, "nearest_neighbours_Å": {"Ni–Ge": 2.37, "Ge–Ge": 2.59, "Nb–Ge": 2.73}, "neighbours": {"Nb": "8 Ge (4 at 2.73 and 4 at 2.75 Å) and 4 Ni at 3.00 Å [distorted cuboctahedron]", "Ni": "4 Ge at 2.37 Å, 4 Ni at 2.59 Å and 4 Nb at 3.00 Å [cuboctahedron]", "Ge1": "4 Ge at 2.59 Å and 4 Nb at 2.75 Å", "Ge2": "4 Ni at 2.37 Å and 4 Nb at 2.73 Å"}, "shortest_distances_of_other_pairs_Å": {"Nb–Nb": 3.66}, "lowest_mixture_of_other_formulas": [{"formula": "NbNiGe", "space_group": "Pnma", "share_of_atoms": 0.75, "formation_energy_eV_per_atom": -0.529, "structure_is_from": "the Materials Project"}, {"formula": "Ge", "share_of_atoms": 0.25}], "energy_above_that_mixture_meV_per_atom": 23}, "notes_on_the_results": {"notes": ["The relaxed crystal is itself among the listed phases, one from OQMD.", "The magnetic order is undecided, since the lowest states are too close to rank with confidence."]}, "run_times": {"relaxation_and_ground_state": ["The learned potential PET-OMat, first guess at the structure, which DFT may not use (8 atoms): 10 s on 4 vCPUs (AMD EPYC).", "r²SCAN single point, 7 runs (8 atoms): from 10 s (72 k-points, spin-polarised) to 28 s (784 k-points, spin-polarised) on 4 vCPUs (AMD EPYC), summing to 2.2 min.", "r²SCAN single point, 3 runs (spin-polarised): from 13 s (16 atoms, 256 k-points, light settings) to 51 s (32 atoms, 128 k-points, light settings) on 16 vCPUs (AMD EPYC), summing to 78 s.", "r²SCAN relaxation (8 atoms, 294 k-points, spin-polarised, 5 steps): 10 s on 16 vCPUs (AMD EPYC).", "r²SCAN single point (8 atoms, 384 k-points, spin-polarised, light settings): 60 s on 4 vCPUs (AMD EPYC).", "r²SCAN single point, 6 runs (spin-polarised, light settings): from 15 s (16 atoms, 192 k-points) to 83 s (32 atoms, 128 k-points) on 16 vCPUs (AMD EPYC), summing to 3.9 min.", "r²SCAN single point with band energies (16 atoms, 392 k-points, bands at 124 k-points, spin-polarised): 33 s on 16 vCPUs (AMD EPYC).", "Together these used 1.8 vCPU-hours."]}}